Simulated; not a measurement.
{"formula": "Y2RuIrZn", "space_group": "Imm2", "property": "plasma frequency and Fermi velocity", "method": {"name": "r²SCAN", "program": "The DFT code and BoltzTraP2 26.3.1", "known_error": "In our tests on 28 metals, its plasma frequencies missed the measured ones by 13% in the median and were mostly too high, most of all in the magnets Fe and FeSn, at 1.7 and 2.6 times the measured."}, "notes": ["BoltzTraP2 interpolated the bands from 331 irreducible k-points. The sums over the Fermi surface are at 300 K, without spin–orbit coupling. The plasma frequency is Drude's, unscreened. All electrons are taken to have one mean free path λ, which isn't calculated. Correlations that make electrons heavier are left out."], "structure": {"cell": {"a": 4.192, "b": 8.268, "c": 5.744}, "sites": [["Y", "4d", 0, 0.2921, 0], ["Ru", "2a", 0, 0, 0.2771], ["Ir", "2a", 0, 0, 0.7218], ["Zn", "2b", 0, 0.5, 0.5046]], "relaxed_in": "r²SCAN", "starting_structure": "a calculated one from the Open Quantum Materials Database"}, "values": {"plasma_frequency_eV": 3.81, "rms_fermi_velocity_1e5_m_per_s": 4.29, "resistivity_times_mean_free_path_1e-16_ohm_m2": 16.0, "lowest_plasma_frequency_eV": 3.35, "highest_plasma_frequency_eV": 4.26, "resistivity_times_mean_free_path_along_best_axis_1e-16_ohm_m2": 13.3, "resistivity_times_mean_free_path_along_worst_axis_1e-16_ohm_m2": 19.4}, "ground_state": {"method": "r²SCAN", "program": "dft", "energy_above_hull_meV_per_atom": 4, "magnetic_order": "none"}, "notes_on_the_results": {"notes": ["The plasma frequency is 4.26 eV along c, 3.76 along a and 3.35 along b, with a root mean square of 3.81. On their own k-mesh, these sums have 0.60 states per eV and atom at the Fermi level.", "The resistivity times λ is 13.3 × 10⁻¹⁶ Ω m² along c, 16.5 along a and 19.4 along b, with a harmonic mean of 16.0."]}, "run_times": {"this_property": ["r²SCAN single point with band energies, 3 runs (5 atoms, 576 k-points): from 19 s (bands at 136 k-points) to 29 s (bands at 320 k-points) on 4 vCPUs (AMD EPYC), summing to 77 s.", "BoltzTraP2, band interpolation and Boltzmann transport, 2 runs (5 atoms, 4 bands): 4 s (136 irreducible k-points) and 5 s (331 irreducible k-points) on 4 vCPUs (AMD EPYC).", "Together these used 5.7 vCPU-minutes."]}}